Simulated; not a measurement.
{"formula": "Na3EuF7", "space_group": "Cm", "property": "electric field gradients and quadrupole couplings", "method": {"name": "r²SCAN", "program": "dft", "known_error": "In our tests on 74 crystals, none a known magnet or with a U, 83 quadrupole couplings lay typically 10% from the measured ones, but small ones can be far off, and in four salts with nearly degenerate d orbitals Fe's Mössbauer splittings were mostly 1.6 to 3 times too large."}, "notes": ["The gradients are for atoms at rest. Vzz is the tensor's principal value of largest size. A coupling is the size of eQVzz/h, for the isotope's tabulated quadrupole moment Q (Stone, IAEA, INDC(NDS)-0833, 2021). A site's number counts its element's sites in the structure's order.", "Spin–orbit coupling is left out, which can move the gradients at and beside Eu. In our tests it moved some heavy elements' by next to nothing, and Bi's in Bi₂Se₃ by over half.", "The gradients are those of the magnetic state, whose order, uneven filling of the orbitals or slight distortion can give a site a gradient or an asymmetry that the structure's symmetry forbids. Where it makes a site's atoms differ, the largest is given. An NQR line leaves out the hyperfine field of that order, which would split it.", "The remaining notes are on the crystal's structure and ground state.", "r²SCAN puts Eu's filled 4f levels too high, which narrows the gap of a compound of divalent Eu or closes it, and its volume can be 5% too small. It also binds trivalent Eu too weakly, by about 0.6 eV for each Eu atom beyond its usual error, in our test against measurement.", "Beside the open 4f shell of trivalent Ce, Eu or Yb, the gap in r²SCAN usually opens at the 4f levels, and was 4 to 8 times too narrow in our tests on five oxides.", "r²SCAN can choose the wrong magnetic order, or give one to a crystal that really has none."], "caution": "The crystal's structure or ground state is in some doubt; see the notes after the results.", "values": {"sites": {"Na1": {"Vzz_1e21_V_per_m2": -0.93, "asymmetry": 0.28, "Vzz_axis": "towards a neighbouring F", "isotope": "23Na", "quadrupole_coupling_size_MHz": 2.33, "highest_NQR_line_MHz": 1.18}, "Na2": {"Vzz_1e21_V_per_m2": 1.33, "asymmetry": 0.6, "Vzz_axis": "towards a neighbouring F", "isotope": "23Na", "quadrupole_coupling_size_MHz": 3.34, "highest_NQR_line_MHz": 1.77}, "Eu": {"Vzz_1e21_V_per_m2": null}, "F1": {"Vzz_1e21_V_per_m2": 2.87, "asymmetry": 0.31}, "F2": {"Vzz_1e21_V_per_m2": 3.3, "asymmetry": 0.41}, "F3": {"Vzz_1e21_V_per_m2": 1.46, "asymmetry": 0.44}, "F4": {"Vzz_1e21_V_per_m2": 8.1, "asymmetry": 0.34}, "F5": {"Vzz_1e21_V_per_m2": 8.88, "asymmetry": 0.17}}}, "structure": {"cell": {"a": 7.928, "b": 7.501, "c": 6.59, "beta": 126.41}, "sites": [["Na", "2a", 0, 0, 0], ["Na", "4b", -0.0012, 0.2703, 0.5399], ["Eu", "2a", 0.4558, 0, 0.002], ["F", "2a", 0.1017, 0, 0.7411], ["F", "2a", 0.3577, 0, 0.2623], ["F", "2a", 0.6676, 0, 0.89], ["F", "4b", 0.1235, 0.2831, 0.2622], ["F", "4b", 0.3556, 0.2331, 0.761]], "relaxed_in": "r²SCAN", "starting_structure": "a calculated one from the Alexandria database"}, "ground_state": {"method": "r²SCAN", "program": "dft", "energy_above_hull_meV_per_atom": 34, "magnetic_order": "ferromagnetic"}, "notes_on_the_results": {"notes": ["In 10²¹ V/m², Vzz comes out as −9.7 (asymmetry 0.25) at Eu. That isn't given as a value, since the f shell isn't half full, and this calculation can't be relied on for which of its orbitals are filled.", "The remaining notes are on the crystal's structure and ground state.", "Its Eu has a moment of about 6 μB, which marks it as trivalent, or nearly so. The real trivalent ion has no moment in its ground state, since its orbital moment, which is left out here, cancels its spin. r²SCAN also puts its one empty majority-spin 4f level at or just above the Fermi level, which closes any real gap or makes it far too narrow."]}, "run_times": {"this_property": ["r²SCAN single point with electric field gradients (11 atoms, 384 k-points, spin-polarised): 22 s on 16 vCPUs (AMD EPYC)."]}}